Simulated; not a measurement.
{"series": "A free film of wurtzite (P6₃mc) GaN with (10-10) faces, 6 layers of cations thick, at its crystal's own lattice, bare", "what_changes": "the cell, in which a larger one allows more reconstructions", "about": "These values are gathered from the members' own records, and the series may have further members that aren't given here. A pair of members is compared in the methods that have both. The methods disagree on it if two put it in opposite orders, each by more than any stated margin, and it's otherwise too close to tell if one is within that margin. Signs are counted likewise. A percentage is null where the mean size is within the margin. Agreement between methods doesn't show that they're right.", "quantities": [{"quantity": "the mean surface energy of its two faces, in J/m²", "methods_and_checks": ["Single points, in VASP unless another code is named, on r²SCAN+rVV10 structures that the learned potential PET-MAD searched, at 0 K with static nuclei. One-shot HSE06 is HSE06's energy and levels on r²SCAN+rVV10's orbitals, without self-consistency. r²SCAN+rVV10's bare surface energies, as means over Wulff shapes, against 17 measured on oxides, nearly all by calorimetry on powders: 28% off on average (our mark is 25%), and 7 are too large in size; the changes between them are 79% off (mark 50%), and 37 of 49 go the right way. This missed our marks. The measurements disagree too: monoclinic ZrO2 has 3.45 J/m² by its heat of solution (Radha et al., 2009), and 1.93 by that of adsorbing water (Drazin and Castro, 2015). r²SCAN+rVV10's shifts of the outer atoms, against 18 from diffraction on TiO2, Al2O3, MgO and ZnO: 64% off on average (our mark is 40%), and 12 are too large in size; 16 of 18 have the right sign. This missed our marks. A search with twice the effort, from another seed, found a lower form, by over 0.02 J/m², in 0 of 40 bare films that keep their phase. The largest gain was 0.00 J/m², or 0% of their mean surface energy. The records give the forms so found, but a film with no such start may have missed as much."], "members": [{"member": "1×1", "r²SCAN+rVV10": 2.096, "r²SCAN": 1.876, "PBEsol": 1.771, "LDA": 1.916, "one-shot HSE06": 1.791}, {"member": "2×1", "r²SCAN+rVV10": 2.095, "r²SCAN": 1.875, "PBEsol": 1.771, "LDA": 1.915, "one-shot HSE06": 1.791}], "agreement": {"margin": 0.02, "all methods": {"on_each_member's_sign": {"agree": 2, "disagree": 0}, "on_each_pair's_order": {"agree": 0, "disagree": 0, "too_close_to_tell": 1}}, "r²SCAN against r²SCAN+rVV10": {"on_each_member's_sign": {"agree": 2, "disagree": 0}, "on_each_pair's_order": {"agree": 0, "disagree": 0, "too_close_to_tell": 1}, "mean_difference": -0.22, "mean_absolute_difference_as_percent_of_the_mean_size": 10.5, "mean_absolute_difference_in_changes_between_members_as_percent_of_their_mean_size": null}, "PBEsol against r²SCAN+rVV10": {"on_each_member's_sign": {"agree": 2, "disagree": 0}, "on_each_pair's_order": {"agree": 0, "disagree": 0, "too_close_to_tell": 1}, "mean_difference": -0.325, "mean_absolute_difference_as_percent_of_the_mean_size": 15.5, "mean_absolute_difference_in_changes_between_members_as_percent_of_their_mean_size": null}, "LDA against r²SCAN+rVV10": {"on_each_member's_sign": {"agree": 2, "disagree": 0}, "on_each_pair's_order": {"agree": 0, "disagree": 0, "too_close_to_tell": 1}, "mean_difference": -0.18, "mean_absolute_difference_as_percent_of_the_mean_size": 8.6, "mean_absolute_difference_in_changes_between_members_as_percent_of_their_mean_size": null}, "one-shot HSE06 against r²SCAN+rVV10": {"on_each_member's_sign": {"agree": 2, "disagree": 0}, "on_each_pair's_order": {"agree": 0, "disagree": 0, "too_close_to_tell": 1}, "mean_difference": -0.305, "mean_absolute_difference_as_percent_of_the_mean_size": 14.5, "mean_absolute_difference_in_changes_between_members_as_percent_of_their_mean_size": null}}}, {"quantity": "the film's energy over the compound's usual crystal, in meV per cation", "methods_and_checks": ["Single points, in VASP unless another code is named, on r²SCAN+rVV10 structures that the learned potential PET-MAD searched, at 0 K with static nuclei. One-shot HSE06 is HSE06's energy and levels on r²SCAN+rVV10's orbitals, without self-consistency. r²SCAN+rVV10's bare surface energies, as means over Wulff shapes, against 17 measured on oxides, nearly all by calorimetry on powders: 28% off on average (our mark is 25%), and 7 are too large in size; the changes between them are 79% off (mark 50%), and 37 of 49 go the right way. This missed our marks. The measurements disagree too: monoclinic ZrO2 has 3.45 J/m² by its heat of solution (Radha et al., 2009), and 1.93 by that of adsorbing water (Drazin and Castro, 2015). r²SCAN+rVV10's shifts of the outer atoms, against 18 from diffraction on TiO2, Al2O3, MgO and ZnO: 64% off on average (our mark is 40%), and 12 are too large in size; 16 of 18 have the right sign. This missed our marks. A search with twice the effort, from another seed, found a lower form, by over 0.02 J/m², in 0 of 40 bare films that keep their phase. The largest gain was 0.00 J/m², or 0% of their mean surface energy. The records give the forms so found, but a film with no such start may have missed as much."], "members": [{"member": "1×1", "r²SCAN+rVV10": 360.2, "r²SCAN": 322.4, "PBEsol": 304.4, "LDA": 329.2, "one-shot HSE06": 307.9}, {"member": "2×1", "r²SCAN+rVV10": 360.1, "r²SCAN": 322.3, "PBEsol": 304.4, "LDA": 329.2, "one-shot HSE06": 307.9}], "agreement": {"margin": 3.0, "all methods": {"on_each_member's_sign": {"agree": 2, "disagree": 0}, "on_each_pair's_order": {"agree": 0, "disagree": 0, "too_close_to_tell": 1}}, "r²SCAN against r²SCAN+rVV10": {"on_each_member's_sign": {"agree": 2, "disagree": 0}, "on_each_pair's_order": {"agree": 0, "disagree": 0, "too_close_to_tell": 1}, "mean_difference": -37.8, "mean_absolute_difference_as_percent_of_the_mean_size": 10.5, "mean_absolute_difference_in_changes_between_members_as_percent_of_their_mean_size": null}, "PBEsol against r²SCAN+rVV10": {"on_each_member's_sign": {"agree": 2, "disagree": 0}, "on_each_pair's_order": {"agree": 0, "disagree": 0, "too_close_to_tell": 1}, "mean_difference": -55.8, "mean_absolute_difference_as_percent_of_the_mean_size": 15.5, "mean_absolute_difference_in_changes_between_members_as_percent_of_their_mean_size": null}, "LDA against r²SCAN+rVV10": {"on_each_member's_sign": {"agree": 2, "disagree": 0}, "on_each_pair's_order": {"agree": 0, "disagree": 0, "too_close_to_tell": 1}, "mean_difference": -31.0, "mean_absolute_difference_as_percent_of_the_mean_size": 8.6, "mean_absolute_difference_in_changes_between_members_as_percent_of_their_mean_size": null}, "one-shot HSE06 against r²SCAN+rVV10": {"on_each_member's_sign": {"agree": 2, "disagree": 0}, "on_each_pair's_order": {"agree": 0, "disagree": 0, "too_close_to_tell": 1}, "mean_difference": -52.3, "mean_absolute_difference_as_percent_of_the_mean_size": 14.5, "mean_absolute_difference_in_changes_between_members_as_percent_of_their_mean_size": null}}}, {"quantity": "the film's gap, in eV", "methods_and_checks": ["Single points, in VASP unless another code is named, on r²SCAN+rVV10 structures that the learned potential PET-MAD searched, at 0 K with static nuclei. One-shot HSE06 is HSE06's energy and levels on r²SCAN+rVV10's orbitals, without self-consistency. The crystals' ionisation energies in HSE06, one-shot or self-consistent, against 9 from photoemission on oxides and GaN: 7% off on average (our mark is 10%), and 3 are too large in size; the changes between them are 71% off (mark 50%), and 24 of 27 go the right way. This missed our marks. A search with twice the effort, from another seed, found a lower form, by over 0.02 J/m², in 0 of 40 bare films that keep their phase. The largest gain was 0.00 J/m², or 0% of their mean surface energy. The records give the forms so found, but a film with no such start may have missed as much. One-shot gaps are wider than self-consistent ones by 10% in TiO2, 32% in CeO2, and within 5% of them in our other compounds that had both."], "members": [{"member": "1×1", "r²SCAN+rVV10": 1.97, "one-shot HSE06": 2.86}, {"member": "2×1", "r²SCAN+rVV10": 1.97, "one-shot HSE06": 2.87}], "agreement": {"margin": 0.05, "one-shot HSE06 against r²SCAN+rVV10": {"on_each_member's_sign": {"agree": 2, "disagree": 0}, "on_each_pair's_order": {"agree": 0, "disagree": 0, "too_close_to_tell": 1}, "mean_difference": 0.895, "mean_absolute_difference_as_percent_of_the_mean_size": 45.4, "mean_absolute_difference_in_changes_between_members_as_percent_of_their_mean_size": null}}}, {"quantity": "the crystal's ionisation energy through the film's faces, as their mean, in eV", "methods_and_checks": ["Single points, in VASP unless another code is named, on r²SCAN+rVV10 structures that the learned potential PET-MAD searched, at 0 K with static nuclei. One-shot HSE06 is HSE06's energy and levels on r²SCAN+rVV10's orbitals, without self-consistency. The crystals' ionisation energies in HSE06, one-shot or self-consistent, against 9 from photoemission on oxides and GaN: 7% off on average (our mark is 10%), and 3 are too large in size; the changes between them are 71% off (mark 50%), and 24 of 27 go the right way. This missed our marks. A search with twice the effort, from another seed, found a lower form, by over 0.02 J/m², in 0 of 40 bare films that keep their phase. The largest gain was 0.00 J/m², or 0% of their mean surface energy. The records give the forms so found, but a film with no such start may have missed as much. One-shot gaps are wider than self-consistent ones by 10% in TiO2, 32% in CeO2, and within 5% of them in our other compounds that had both."], "members": [{"member": "1×1", "r²SCAN+rVV10": 6.05, "one-shot HSE06": 6.6}, {"member": "2×1", "r²SCAN+rVV10": 6.05, "one-shot HSE06": 6.6}], "agreement": {"margin": 0.05, "one-shot HSE06 against r²SCAN+rVV10": {"on_each_member's_sign": {"agree": 2, "disagree": 0}, "on_each_pair's_order": {"agree": 0, "disagree": 0, "too_close_to_tell": 1}, "mean_difference": 0.55, "mean_absolute_difference_as_percent_of_the_mean_size": 9.1, "mean_absolute_difference_in_changes_between_members_as_percent_of_their_mean_size": null}}}, {"quantity": "the mean surface stress, in N/m", "methods_and_checks": ["Single points, in VASP unless another code is named, on r²SCAN+rVV10 structures that the learned potential PET-MAD searched, at 0 K with static nuclei. One-shot HSE06 is HSE06's energy and levels on r²SCAN+rVV10's orbitals, without self-consistency. It hasn't been checked against measurements. A search with twice the effort, from another seed, found a lower form, by over 0.02 J/m², in 0 of 40 bare films that keep their phase. The largest gain was 0.00 J/m², or 0% of their mean surface energy. The records give the forms so found, but a film with no such start may have missed as much."], "members": [{"member": "1×1", "r²SCAN+rVV10": -1.56}, {"member": "2×1", "r²SCAN+rVV10": -1.55}]}, {"quantity": "the polar shift in the film's middle, as a percentage of the crystal's", "methods_and_checks": ["Single points, in VASP unless another code is named, on r²SCAN+rVV10 structures that the learned potential PET-MAD searched, at 0 K with static nuclei. One-shot HSE06 is HSE06's energy and levels on r²SCAN+rVV10's orbitals, without self-consistency. It hasn't been checked against measurements. A search with twice the effort, from another seed, found a lower form, by over 0.02 J/m², in 0 of 40 bare films that keep their phase. The largest gain was 0.00 J/m², or 0% of their mean surface energy. The records give the forms so found, but a film with no such start may have missed as much."], "members": [{"member": "1×1", "r²SCAN+rVV10": 100.0}, {"member": "2×1", "r²SCAN+rVV10": 100.0}]}]}